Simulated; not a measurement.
{"formula": "Tl3TaSe4", "space_group": "I-43m", "property": "band gap under pressure", "method": {"name": "r²SCAN+rVV10, from cells of slightly less and more volume with the shape and atoms relaxed, at 0 K", "program": "dft", "known_error": "In our tests of r²SCAN on nine mostly stiff crystals without moments, the gap's dE/d ln V was on average 1.0 eV from the measured one and its dE/dP 7 meV per GPa, though a soft crystal's error per GPa can be many times that."}, "notes": ["The slopes leave out spin–orbit coupling, which can change them.", "The remaining notes are on the crystal's structure and ground state.", "The gap in r²SCAN+rVV10 is typically 20 to 30% too narrow, by our tests.", "With spin–orbit coupling a gap in r²SCAN+rVV10 is usually too narrow, so it needn't be nearer the real one than the gap without."], "structure": {"cell": {"a": 7.873}, "sites": [["Tl", "6b", 0, 0.5, 0.5], ["Ta", "2a", 0, 0, 0], ["Se", "8c", 0.176, 0.176, 0.176]], "relaxed_in": "r²SCAN+rVV10", "starting_structure": "a calculated one from the Materials Project"}, "values": {"gap_slope_with_pressure_meV_per_GPa": -129, "gap_slope_with_log_volume_eV": 3.34, "least_direct_gap_slope_with_log_volume_eV": 3.34, "hydrostatic_bulk_modulus_GPa": 25.9}, "ground_state": {"method": "r²SCAN+rVV10", "program": "dft", "energy_above_hull_meV_per_atom": 0, "band_gap_eV": 2.42, "band_gap_with_spin_orbit_eV": 2.0, "magnetic_order": "none"}, "notes_on_the_results": {"notes": ["With 2% less and more volume (steps of 0.02 in ln V), and the shape and atoms relaxed, the pressure changes by +0.55 and −0.49 GPa, which is a bulk modulus of 25.9 GPa.", "The r²SCAN+rVV10 gap changes by −70 meV when squeezed and by +64 meV when stretched, so dE/d ln V is 3.34 eV and dE/dP is −129.2 meV per GPa.", "The gap stays direct, so the least direct gap has nearly the same slope."]}, "run_times": {"this_property": ["r²SCAN+rVV10 relaxation in a fixed cell, 2 runs (8 atoms, 6×6×6 k-mesh): 6 s (1 step) and 27 s (3 steps) on 16 vCPUs (AMD EPYC).", "r²SCAN+rVV10 relaxation in a fixed cell (8 atoms, 6×6×6 k-mesh, 3 steps): 50 s on 4 vCPUs (AMD EPYC).", "r²SCAN+rVV10 single point with band energies, 3 runs (8 atoms, 32 k-points, bands at 22 k-points): 14 to 17 s each on 4 vCPUs (AMD EPYC), summing to 47 s.", "Together these used 15 vCPU-minutes."]}}